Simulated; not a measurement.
{"material": "amorphous Zr₆₇W₂₈Al₅", "nominal_atomic_percent": {"Al": 5.0, "W": 28.0, "Zr": 67.0}, "how_its_cells_were_made": "The learned potential PET-MAD-S 1.6 cooled 6 melts of about 100 atoms (starting temperature 2700 to 2900 K) at 29 to 32 K/ps, with its pressure corrected to DFT's, to 45% of their starting temperature, and then to 300 K in a few ps. VASP, in r²SCAN at one k-point, without spin, then relaxed each glass's atoms and volume at 0 K. So fast a quench leaves more disorder than a real glass has, and the composition may really crystallise or unmix.", "cell": "Number 1 of 6. One cell's values scatter about the glass's.", "atoms_in_the_cell": {"Al": 4, "W": 28, "Zr": 66}, "structure": {"method": "A learned potential's quench, relaxed in r²SCAN by VASP.", "cubic_cell_side_angstrom": 12.669, "positions_angstrom": {"Al": [[12.36, 6.62, 1.87], [5.73, 10.78, 1.85], [7.82, 4.96, 9.34], [3.9, 10.28, 12.41]], "W": [[2.99, 7.49, 5.15], [5.91, 4.95, 11.35], [8.18, 6.75, 11.39], [5.77, 8.25, 6.69], [10.03, 4.11, 8.1], [4.33, 0.19, 7.75], [6.76, 6.25, 0.85], [11.46, 4.05, 2.96], [1.04, 8.41, 6.46], [12.2, 0.24, 7.64], [2.13, 11.51, 8.17], [7.99, 8.9, 5.3], [8.76, 11.39, 1.5], [4.34, 0.22, 0.83], [9.8, 1.56, 7.26], [4.68, 8.18, 1.46], [7.41, 11.17, 3.9], [8.76, 0.84, 11.6], [12.15, 10.09, 11.38], [0.47, 4.31, 9.54], [1.66, 0.02, 3.46], [2.46, 7.26, 2.61], [8.4, 2.27, 9.33], [3.43, 7.84, 10.96], [2.0, 10.03, 10.45], [0.24, 1.71, 2.03], [5.91, 3.15, 4.3], [4.26, 2.94, 6.22]], "Zr": [[5.88, 3.69, 1.56], [8.41, 1.16, 4.49], [10.74, 8.67, 6.24], [1.13, 2.28, 11.85], [6.85, 6.22, 3.97], [2.95, 10.33, 2.64], [8.38, 3.66, 12.16], [3.74, 0.02, 10.66], [8.59, 3.9, 2.96], [9.61, 6.0, 1.05], [9.95, 7.04, 3.83], [12.3, 9.96, 8.52], [0.38, 8.91, 3.75], [3.86, 5.87, 0.42], [4.87, 12.52, 4.11], [5.46, 3.05, 8.92], [9.95, 7.92, 9.31], [11.4, 3.47, 0.31], [6.21, 1.67, 11.49], [10.01, 12.0, 9.49], [3.47, 2.09, 2.73], [1.48, 8.63, 0.39], [5.88, 7.01, 9.2], [3.22, 10.41, 5.92], [1.17, 3.12, 4.42], [3.76, 3.0, 12.06], [11.26, 0.0, 12.44], [7.78, 9.46, 8.6], [1.55, 4.31, 1.81], [3.19, 8.03, 8.04], [11.22, 2.11, 9.94], [11.33, 7.55, 11.83], [2.21, 0.89, 5.99], [6.22, 10.9, 6.52], [4.79, 10.18, 9.28], [0.53, 12.48, 10.21], [10.41, 4.22, 5.37], [11.91, 6.19, 7.51], [6.94, 12.49, 9.14], [0.98, 5.51, 12.04], [0.19, 11.17, 5.61], [7.57, 3.76, 6.48], [10.57, 5.16, 10.5], [6.14, 8.53, 11.72], [7.8, 8.74, 1.87], [10.02, 10.59, 3.89], [3.29, 5.17, 9.82], [5.28, 8.99, 4.03], [0.41, 6.0, 4.55], [8.44, 6.6, 6.84], [6.51, 1.17, 6.56], [9.18, 9.95, 11.62], [3.82, 5.08, 3.81], [5.12, 5.6, 6.53], [6.63, 11.52, 12.0], [12.15, 11.65, 2.44], [10.94, 9.25, 1.37], [11.5, 1.13, 4.79], [6.84, 0.84, 1.8], [2.2, 5.12, 6.93], [9.95, 1.32, 1.91], [1.66, 12.02, 0.38], [12.53, 3.03, 7.15], [2.28, 2.15, 8.84], [9.37, 11.53, 6.56], [0.87, 7.34, 9.84]]}}, "density": {"method": "The volume that VASP's r²SCAN gave after the learned potential's quench.", "known_error": "Against 31 measured amorphous metals it was 3% high on average, and its root-mean-square error in a change was 9%.", "g_per_cm3": 9.21}, "resistivity": {"method": "Calculated by the Kubo–Greenwood formula, in r²SCAN without spin, by our plane-wave PAW DFT code, at 500 eV on a shifted 3×3×3 mesh. The formula's delta function is broadened to a half-width of 0.1 eV at 1/e of its height. The conductivity is averaged over the axes. The structure is VASP's relaxed one, with no thermal motion, so the temperature enters only by the Fermi function. Spin–orbit coupling, localisation beyond the cell, and a real sample's impurities, voids and surfaces are left out.", "known_error": "It narrowly missed our bar on 93 measured amorphous metals with under 40% of Mn, Fe and Co. It was about 10% low on average, and the root-mean-square error of the logarithm was 26% (32% among films), against 53% for one constant. By a split made afterwards, the 71 that are based on transition metals give 21% against 28%, with 83% of clearly different pairs in the right order, where our bar is 85%. All ten that measure over 300 µΩ cm came out at 0.4 to 0.7 of that. Only one of the 93 held nitrogen, and none was a boride or phosphide of an early transition metal.", "at_300_k_microohm_cm": 141.0, "at_other_broadenings_microohm_cm": {"0.05 eV": 141.0, "0.2 eV": 138.0, "0.4 eV": 137.0}, "notes_on_the_results": {"cautions": ["Among the checked alloys that were calculated at 100 to 200 µΩ cm, one constant did as well as this method (22%), so a small difference from another such alloy may not be real."]}}, "density_of_states": {"method": "Our sums over the same levels, in r²SCAN without spin, by our plane-wave PAW DFT code, each broadened by exp(−x²/s²) with s = 0.15 eV, and counting both spins.", "known_error": "It wasn't checked against measurements. A measured Sommerfeld coefficient is larger than the bare one, by the electrons' coupling to vibrations and spins.", "at_the_fermi_level_per_ev_and_atom": 1.0}, "run_times": ["r²SCAN ground state and Kubo–Greenwood sums in our DFT code (98 atoms): 348 s on 16 vCPUs (AMD EPYC)."]}